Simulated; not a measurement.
{"material": "monolayer MoSSe (Se side down) on NbN(100)", "family": "contacts to monolayer semiconductors", "design": {"channel": "Se-down-MoSSe", "contact": "NbN", "face": null}, "system": "monolayer MoSSe (Se side down) on NbN(100)", "channel": "MoSSe (Se side down)", "contact": "NbN", "contact_structure": "rock salt", "contact_face": "(100)", "method": "One unstrained sheet on a slab of the contact, relaxed in r²SCAN+rVV10 by our DFT code, with 0.1 eV of Gaussian smearing, from a structure that the learned potential PET-MAD had chosen and relaxed. The free sheet's HSE06 band edges, with spin–orbit shifts from r²SCAN in VASP, are placed by the electrostatic potential at the sheet's innermost atoms. The values are the cells' weighted mean.", "check_against_measurements": {"summary": "Against published spectra of 18 monolayers on clean conductors (such as those of Bruix et al.), hole barriers were 0.20 eV off (root mean square, and 0.64 at worst), and the change from one channel to another 0.13 eV off, while three monolayer transistors' electron barriers (Xing et al. and Liu et al.) were 0.16 to 0.63 eV under the calculated ones. The change from one contact to another is much less sure: in those spectra it was 0.23 eV off, no better than predicting no change (0.20), and in devices, mostly of thicker flakes that were calculated as one sheet, it was 0.34 eV off against 0.42, a gain that rests on one laboratory's series, with only 5 of 14 large calculated changes measured at half their size or more. One more measured contact gave no result, as its relaxation didn't settle. A later comparison, with one spectrum each of MoSSe, WSSe, PtTe₂, phosphorene, arsenene and PbI₂ (such as that of Sakano et al.), was worse: their hole barriers were 0.38 eV off (0.73 for phosphorene), and a change of channel 0.41 eV, against 0.73 for predicting none. Beyond those, only the dichalcogenides of Mo and W, PtSe₂, InSe and GaSe were compared. The other properties, the metallic compounds and most of the other contacts weren't.", "properties": {"electron barrier": {"bar": "missed, with an error of 0.23 eV in a change of contact in spectra, against 0.20 for predicting no change, though it met the bar in devices and, over all the spectra, for a change of channel", "least_change_taken_as_resolved": "0.45 eV"}, "hole barrier": {"bar": "missed, with an error of 0.23 eV in a change of contact in spectra, against 0.20 for predicting no change, though it met the bar in devices and, over all the spectra, for a change of channel", "least_change_taken_as_resolved": "0.45 eV"}}, "failed": {"a barrier's change between two contacts, against spectra": "an error in a change of 0.23 eV, against a bar of 0.40 and 0.20 for predicting no change, though it beat that against devices"}}, "limits": "This is an ideal, clean and static contact to an undoped sheet, unlike a metal that is evaporated straight onto one. The free sheet's edges are moved rigidly, which leaves out the contact's screening of the gap and the mixing of their states. Barriers read from transistors can be far lower. Only pure Fe, Co and Ni have spin, and no charge density wave is looked for. The sheet can shift one thin slab's work function by up to about 0.3 eV.", "notes": ["its edges are moved with the potential at its middle, so once carriers enter a band that lies on one side, the barriers can be off by about 0.3 eV"], "caution": "Some of these results are doubtful; see the notes after them.", "definitions": "The electron barrier is the sheet's conduction edge less the Fermi level, and the hole barrier the Fermi level less its valence edge. The spacing is between the two facing planes of atoms. The work of separation parts the two without letting either relax.", "free_sheet": {"structure": "Janus 2H", "lattice_A": [3.237, 3.237], "ionisation_energy_eV": 5.588, "electron_affinity_eV": 3.641}, "values": {"electron_barrier_eV": 0.352, "hole_barrier_eV": 1.595, "work_function_of_slab_underside_eV": 3.186, "vacuum_level_change_on_adding_sheet_eV": 1.535, "rigid_work_of_separation_J_per_m2": 0.931, "spacing_between_outer_planes_A": 2.881}, "cells": [{"contact_thickness": "4 planes", "contact_strains": [0.0396, -0.0178], "area_A2": 108.87, "weight": 0.5, "values": {"electron_barrier_eV": 0.298, "hole_barrier_eV": 1.649, "work_function_of_slab_underside_eV": 3.175, "vacuum_level_change_on_adding_sheet_eV": 1.494, "rigid_work_of_separation_J_per_m2": 0.858, "spacing_between_outer_planes_A": 2.891}, "largest_force_eV_per_A": 0.032, "structure_from_learned_potential": {"cell_A": [[-9.71, 0.0, 0.0], [3.237, -11.212, 0.0], [0.0, 0.0, 27.323]], "symbols": ["Mo", "S", "Se", "Mo", "S", "Se", "Mo", "S", "Se", "Mo", "S", "Se", "Mo", "S", "Se", "Mo", "S", "Se", "Mo", "S", "Se", "Mo", "S", "Se", "Mo", "S", "Se", "Mo", "S", "Se", "Mo", "S", "Se", "Mo", "S", "Se", "Nb", "Nb", "Nb", "Nb", "Nb", "Nb", "Nb", "Nb", "Nb", "Nb", "Nb", "N", "N", "N", "N", "N", "N", "N", "N", "N", "N", "N", "Nb", "Nb", "Nb", "Nb", "Nb", "Nb", "Nb", "Nb", "Nb", "Nb", "Nb", "N", "N", "N", "N", "N", "N", "N", "N", "N", "N", "N", "Nb", "Nb", "Nb", "Nb", "Nb", "Nb", "Nb", "Nb", "Nb", "Nb", "Nb", "N", "N", "N", "N", "N", "N", "N", "N", "N", "N", "N", "Nb", "Nb", "Nb", "Nb", "Nb", "Nb", "Nb", "Nb", "Nb", "Nb", "Nb", "N", "N", "N", "N", "N", "N", "N", "N", "N", "N", "N"], "positions_A": [[-11.809, -14.627, 18.761], [-11.787, -12.765, 20.317], [-11.788, -12.758, 17.092], [-13.393, -11.816, 18.785], [-13.385, -9.933, 20.3], [-13.381, -9.955, 17.092], [-15.016, -9.029, 18.758], [-15.042, -7.151, 20.278], [-15.028, -7.176, 17.061], [-8.571, -14.633, 18.78], [-8.564, -12.764, 20.322], [-8.553, -12.772, 17.121], [-10.173, -11.825, 18.775], [-10.155, -9.939, 20.288], [-10.147, -9.976, 17.06], [-11.764, -9.007, 18.746], [-11.78, -7.141, 20.277], [-11.789, -7.128, 17.058], [-13.417, -6.225, 18.747], [-13.432, -4.366, 20.298], [-13.433, -4.349, 17.087], [-5.324, -14.619, 18.77], [-5.307, -12.759, 20.323], [-5.31, -12.738, 17.122], [-6.934, -11.831, 18.794], [-6.936, -9.942, 20.299], [-6.91, -9.997, 17.085], [-8.541, -9.022, 18.731], [-8.554, -7.151, 20.261], [-8.555, -7.155, 17.017], [-10.168, -6.207, 18.729], [-10.177, -4.362, 20.298], [-10.189, -4.303, 17.082], [-6.945, -6.222, 18.722], [-6.947, -4.37, 20.287], [-6.961, -4.329, 17.057], [1.179, -7.159, 13.669], [0.19, -10.135, 13.639], [-0.116, 0.225, 13.644], [-0.76, -3.314, 13.643], [-1.77, -6.245, 13.636], [-2.709, -9.26, 13.639], [-3.838, -1.903, 13.639], [-4.642, -5.06, 13.641], [-5.584, -8.067, 13.637], [-6.736, -1.208, 13.638], [-7.54, -4.192, 13.642], [-3.674, -7.164, 13.878], [-4.62, -10.206, 13.846], [-1.677, -11.219, 13.902], [-5.665, -3.105, 13.9], [-6.575, -6.144, 13.901], [2.161, -9.112, 13.894], [-8.641, -2.196, 13.818], [0.196, -5.203, 13.892], [-0.774, -8.177, 13.897], [-1.932, -0.918, 13.825], [-2.728, -4.111, 13.843], [-6.62, -6.116, 11.702], [2.207, -9.174, 11.702], [-4.561, -10.193, 11.702], [-8.68, -2.039, 11.702], [0.147, -5.096, 11.702], [-0.736, -8.154, 11.702], [-1.913, -1.019, 11.702], [-2.795, -4.077, 11.702], [-3.678, -7.135, 11.702], [-4.855, 0.0, 11.702], [-5.738, -3.058, 11.702], [-1.765, -6.116, 11.488], [-2.648, -9.174, 11.488], [0.294, -10.193, 11.488], [-3.825, -2.039, 11.488], [-4.708, -5.096, 11.488], [-5.591, -8.154, 11.488], [-6.768, -1.019, 11.488], [-7.65, -4.077, 11.488], [1.177, -7.135, 11.488], [0.0, 0.0, 11.488], [-0.883, -3.058, 11.488], [-4.708, -5.096, 9.191], [-5.591, -8.154, 9.191], [-2.648, -9.174, 9.191], [-6.768, -1.019, 9.191], [-7.65, -4.077, 9.191], [1.177, -7.135, 9.191], [0.0, 0.0, 9.191], [-0.883, -3.058, 9.191], [-1.765, -6.116, 9.191], [0.294, -10.193, 9.191], [-3.825, -2.039, 9.191], [0.147, -5.096, 9.403], [-0.736, -8.154, 9.403], [2.207, -9.174, 9.403], [-1.913, -1.019, 9.403], [-2.795, -4.077, 9.403], [-3.678, -7.135, 9.403], [-1.618, -11.212, 9.403], [-5.738, -3.058, 9.403], [-6.62, -6.116, 9.403], [-4.561, -10.193, 9.403], [-8.68, -2.039, 9.403], [-2.795, -4.077, 7.275], [-3.678, -7.135, 7.275], [-0.736, -8.154, 7.275], [-1.618, -11.212, 7.275], [-5.738, -3.058, 7.275], [-6.62, -6.116, 7.275], [-4.561, -10.193, 7.275], [-8.68, -2.039, 7.275], [0.147, -5.096, 7.275], [2.207, -9.174, 7.275], [-1.913, -1.019, 7.275], [-7.65, -4.077, 7.0], [1.177, -7.135, 7.0], [-5.591, -8.154, 7.0], [0.0, 0.0, 7.0], [-0.883, -3.058, 7.0], [-1.765, -6.116, 7.0], [0.294, -10.193, 7.0], [-3.825, -2.039, 7.0], [-4.708, -5.096, 7.0], [-2.648, -9.174, 7.0], [-6.768, -1.019, 7.0]]}, "structure_after_dft": {"cell_A": [[-9.71, 0.0, 0.0], [3.237, -11.212, 0.0], [0.0, 0.0, 27.323]], "symbols": ["Mo", "S", "Se", "Mo", "S", "Se", "Mo", "S", "Se", "Mo", "S", "Se", "Mo", "S", "Se", "Mo", "S", "Se", "Mo", "S", "Se", "Mo", "S", "Se", "Mo", "S", "Se", "Mo", "S", "Se", "Mo", "S", "Se", "Mo", "S", "Se", "Nb", "Nb", "Nb", "Nb", "Nb", "Nb", "Nb", "Nb", "Nb", "Nb", "Nb", "N", "N", "N", "N", "N", "N", "N", "N", "N", "N", "N", "Nb", "Nb", "Nb", "Nb", "Nb", "Nb", "Nb", "Nb", "Nb", "Nb", "Nb", "N", "N", "N", "N", "N", "N", "N", "N", "N", "N", "N", "Nb", "Nb", "Nb", "Nb", "Nb", "Nb", "Nb", "Nb", "Nb", "Nb", "Nb", "N", "N", "N", "N", "N", "N", "N", "N", "N", "N", "N", "Nb", "Nb", "Nb", "Nb", "Nb", "Nb", "Nb", "Nb", "Nb", "Nb", "Nb", "N", "N", "N", "N", "N", "N", "N", "N", "N", "N", "N"], "positions_A": [[-11.816, -14.627, 18.479], [-11.779, -12.764, 20.026], [-11.782, -12.75, 16.798], [-13.375, -11.789, 18.526], [-13.353, -9.909, 20.016], [-13.339, -9.923, 16.79], [-14.993, -9.032, 18.488], [-15.037, -7.15, 19.985], [-15.037, -7.202, 16.774], [-8.585, -14.623, 18.51], [-8.566, -12.765, 20.053], [-8.556, -12.771, 16.835], [-10.16, -11.817, 18.51], [-10.134, -9.927, 19.996], [-10.107, -9.98, 16.763], [-11.737, -8.992, 18.469], [-11.768, -7.123, 19.981], [-11.771, -7.086, 16.765], [-13.416, -6.22, 18.469], [-13.446, -4.367, 20.009], [-13.462, -4.359, 16.783], [-5.327, -14.598, 18.511], [-5.286, -12.742, 20.056], [-5.293, -12.714, 16.848], [-6.924, -11.83, 18.547], [-6.918, -9.935, 20.018], [-6.884, -10.033, 16.798], [-8.52, -9.026, 18.453], [-8.55, -7.142, 19.96], [-8.554, -7.148, 16.747], [-10.165, -6.174, 18.455], [-10.185, -4.339, 20.017], [-10.204, -4.248, 16.791], [-6.942, -6.214, 18.443], [-6.948, -4.365, 19.996], [-6.993, -4.314, 16.772], [1.177, -7.138, 13.823], [0.093, -10.078, 13.814], [-0.214, 0.367, 13.802], [-0.66, -3.42, 13.803], [-1.755, -6.295, 13.797], [-2.88, -9.19, 13.794], [-3.859, -1.817, 13.776], [-4.484, -5.058, 13.798], [-5.602, -7.978, 13.796], [-6.692, -1.289, 13.777], [-7.456, -4.211, 13.811], [-3.685, -7.121, 14.062], [-4.699, -10.229, 13.952], [-1.775, -11.131, 14.034], [-5.578, -3.163, 14.039], [-6.532, -6.111, 14.032], [2.098, -9.01, 14.02], [-8.611, -2.226, 13.904], [0.25, -5.264, 14.022], [-0.829, -8.171, 14.032], [-1.959, -0.841, 13.906], [-2.658, -4.02, 13.955], [-6.62, -6.116, 11.82], [2.207, -9.174, 11.82], [-4.561, -10.193, 11.82], [-8.68, -2.039, 11.82], [0.147, -5.096, 11.82], [-0.736, -8.154, 11.82], [-1.913, -1.019, 11.82], [-2.795, -4.077, 11.82], [-3.678, -7.135, 11.82], [-4.855, 0.0, 11.82], [-5.738, -3.058, 11.82], [-1.765, -6.116, 11.644], [-2.648, -9.174, 11.644], [0.294, -10.193, 11.644], [-3.825, -2.039, 11.644], [-4.708, -5.096, 11.644], [-5.591, -8.154, 11.644], [-6.768, -1.019, 11.644], [-7.65, -4.077, 11.644], [1.177, -7.135, 11.644], [0.0, 0.0, 11.644], [-0.883, -3.058, 11.644], [-4.708, -5.096, 9.364], [-5.591, -8.154, 9.364], [-2.648, -9.174, 9.364], [-6.768, -1.019, 9.364], [-7.65, -4.077, 9.364], [1.177, -7.135, 9.364], [0.0, 0.0, 9.364], [-0.883, -3.058, 9.364], [-1.765, -6.116, 9.364], [0.294, -10.193, 9.364], [-3.825, -2.039, 9.364], [0.147, -5.096, 9.544], [-0.736, -8.154, 9.544], [2.207, -9.174, 9.544], [-1.913, -1.019, 9.544], [-2.795, -4.077, 9.544], [-3.678, -7.135, 9.544], [-1.618, -11.212, 9.544], [-5.738, -3.058, 9.544], [-6.62, -6.116, 9.544], [-4.561, -10.193, 9.544], [-8.68, -2.039, 9.544], [-2.795, -4.077, 7.43], [-3.678, -7.135, 7.43], [-0.736, -8.154, 7.43], [-1.618, -11.212, 7.43], [-5.738, -3.058, 7.43], [-6.62, -6.116, 7.43], [-4.561, -10.193, 7.43], [-8.68, -2.039, 7.43], [0.147, -5.096, 7.43], [2.207, -9.174, 7.43], [-1.913, -1.019, 7.43], [-7.65, -4.077, 7.096], [1.177, -7.135, 7.096], [-5.591, -8.154, 7.096], [0.0, 0.0, 7.096], [-0.883, -3.058, 7.096], [-1.765, -6.116, 7.096], [0.294, -10.193, 7.096], [-3.825, -2.039, 7.096], [-4.708, -5.096, 7.096], [-2.648, -9.174, 7.096], [-6.768, -1.019, 7.096]]}}, {"contact_thickness": "5 planes", "contact_strains": [0.0396, -0.0178], "area_A2": 108.87, "weight": 0.5, "values": {"electron_barrier_eV": 0.406, "hole_barrier_eV": 1.542, "work_function_of_slab_underside_eV": 3.197, "vacuum_level_change_on_adding_sheet_eV": 1.577, "rigid_work_of_separation_J_per_m2": 1.004, "spacing_between_outer_planes_A": 2.872}, "largest_force_eV_per_A": 0.032, "structure_from_learned_potential": {"cell_A": [[-9.71, 0.0, 0.0], [3.237, -11.212, 0.0], [0.0, 0.0, 29.326]], "symbols": ["Mo", "S", "Se", "Mo", "S", "Se", "Mo", "S", "Se", "Mo", "S", "Se", "Mo", "S", "Se", "Mo", "S", "Se", "Mo", "S", "Se", "Mo", "S", "Se", "Mo", "S", "Se", "Mo", "S", "Se", "Mo", "S", "Se", "Mo", "S", "Se", "Nb", "Nb", "Nb", "Nb", "Nb", "Nb", "Nb", "Nb", "Nb", "Nb", "Nb", "N", "N", "N", "N", "N", "N", "N", "N", "N", "N", "N", "Nb", "Nb", "Nb", "Nb", "Nb", "Nb", "Nb", "Nb", "Nb", "Nb", "Nb", "N", "N", "N", "N", "N", "N", "N", "N", "N", "N", "N", "Nb", "Nb", "Nb", "Nb", "Nb", "Nb", "Nb", "Nb", "Nb", "Nb", "Nb", "N", "N", "N", "N", "N", "N", "N", "N", "N", "N", "N", "Nb", "Nb", "Nb", "Nb", "Nb", "Nb", "Nb", "Nb", "Nb", "Nb", "Nb", "N", "N", "N", "N", "N", "N", "N", "N", "N", "N", "N", "Nb", "Nb", "Nb", "Nb", "Nb", "Nb", "Nb", "Nb", "Nb", "Nb", "Nb", "N", "N", "N", "N", "N", "N", "N", "N", "N", "N", "N"], "positions_A": [[-10.279, -12.71, 20.772], [-10.276, -10.824, 22.28], [-10.265, -10.851, 19.054], [-11.911, -9.931, 20.732], [-11.952, -8.059, 22.262], [-11.94, -8.072, 19.04], [-13.565, -7.126, 20.7], [-13.569, -5.282, 22.283], [-13.586, -5.228, 19.044], [-7.069, -12.732, 20.77], [-7.054, -10.835, 22.271], [-7.041, -10.898, 19.031], [-8.658, -9.905, 20.717], [-8.68, -8.044, 22.257], [-8.7, -8.008, 19.031], [-10.327, -7.128, 20.737], [-10.342, -5.276, 22.302], [-10.35, -5.245, 19.09], [-11.957, -4.321, 20.763], [-11.923, -2.452, 22.317], [-11.913, -2.464, 19.087], [-3.826, -12.735, 20.794], [-3.831, -10.838, 22.286], [-3.804, -10.917, 19.069], [-5.44, -9.935, 20.706], [-5.463, -8.06, 22.234], [-5.469, -8.064, 18.99], [-7.076, -7.101, 20.706], [-7.079, -5.27, 22.296], [-7.103, -5.184, 19.066], [-8.712, -4.327, 20.786], [-8.697, -2.453, 22.326], [-8.683, -2.474, 19.125], [-5.467, -4.307, 20.764], [-5.431, -2.444, 22.319], [-5.432, -2.423, 19.116], [1.111, -7.198, 15.857], [0.264, -10.324, 15.86], [-0.163, 0.071, 15.862], [-0.938, -2.811, 15.857], [-1.581, -6.209, 15.851], [-2.683, -8.996, 15.849], [-3.839, -2.298, 15.846], [-4.589, -5.072, 15.858], [-5.516, -8.179, 15.895], [-6.925, -0.721, 15.861], [-7.471, -4.395, 15.864], [-3.63, -7.074, 16.023], [-4.62, -10.122, 16.021], [-1.697, -11.205, 15.967], [-5.744, -3.181, 15.993], [-6.54, -6.242, 15.997], [2.162, -9.148, 16.0], [-8.722, -1.876, 15.969], [0.245, -5.116, 15.983], [-0.723, -8.243, 16.023], [-2.029, -1.02, 16.044], [-2.661, -4.13, 16.003], [-6.62, -6.116, 13.746], [2.207, -9.174, 13.746], [-4.561, -10.193, 13.746], [-8.68, -2.039, 13.746], [0.147, -5.096, 13.746], [-0.736, -8.154, 13.746], [-1.913, -1.019, 13.746], [-2.795, -4.077, 13.746], [-3.678, -7.135, 13.746], [-4.855, 0.0, 13.746], [-5.738, -3.058, 13.746], [-1.765, -6.116, 13.851], [-2.648, -9.174, 13.851], [0.294, -10.193, 13.851], [-3.825, -2.039, 13.851], [-4.708, -5.096, 13.851], [-5.591, -8.154, 13.851], [-6.768, -1.019, 13.851], [-7.65, -4.077, 13.851], [1.177, -7.135, 13.851], [0.0, 0.0, 13.851], [-0.883, -3.058, 13.851], [-4.708, -5.096, 11.701], [-5.591, -8.154, 11.701], [-2.648, -9.174, 11.701], [-6.768, -1.019, 11.701], [-7.65, -4.077, 11.701], [1.177, -7.135, 11.701], [0.0, 0.0, 11.701], [-0.883, -3.058, 11.701], [-1.765, -6.116, 11.701], [0.294, -10.193, 11.701], [-3.825, -2.039, 11.701], [0.147, -5.096, 11.473], [-0.736, -8.154, 11.473], [2.207, -9.174, 11.473], [-1.913, -1.019, 11.473], [-2.795, -4.077, 11.473], [-3.678, -7.135, 11.473], [-1.618, -11.212, 11.473], [-5.738, -3.058, 11.473], [-6.62, -6.116, 11.473], [-4.561, -10.193, 11.473], [-8.68, -2.039, 11.473], [-2.795, -4.077, 9.196], [-3.678, -7.135, 9.196], [-0.736, -8.154, 9.196], [-1.618, -11.212, 9.196], [-5.738, -3.058, 9.196], [-6.62, -6.116, 9.196], [-4.561, -10.193, 9.196], [-8.68, -2.039, 9.196], [0.147, -5.096, 9.196], [2.207, -9.174, 9.196], [-1.913, -1.019, 9.196], [-7.65, -4.077, 9.438], [1.177, -7.135, 9.438], [-5.591, -8.154, 9.438], [0.0, 0.0, 9.438], [-0.883, -3.058, 9.438], [-1.765, -6.116, 9.438], [0.294, -10.193, 9.438], [-3.825, -2.039, 9.438], [-4.708, -5.096, 9.438], [-2.648, -9.174, 9.438], [-6.768, -1.019, 9.438], [-0.883, -3.058, 7.288], [-1.765, -6.116, 7.288], [1.177, -7.135, 7.288], [0.294, -10.193, 7.288], [-3.825, -2.039, 7.288], [-4.708, -5.096, 7.288], [-2.648, -9.174, 7.288], [-6.768, -1.019, 7.288], [-7.65, -4.077, 7.288], [-5.591, -8.154, 7.288], [0.0, 0.0, 7.288], [-5.738, -3.058, 7.0], [-6.62, -6.116, 7.0], [-3.678, -7.135, 7.0], [-4.561, -10.193, 7.0], [-8.68, -2.039, 7.0], [0.147, -5.096, 7.0], [2.207, -9.174, 7.0], [-1.913, -1.019, 7.0], [-2.795, -4.077, 7.0], [-0.736, -8.154, 7.0], [-4.855, 0.0, 7.0]]}, "structure_after_dft": {"cell_A": [[-9.71, 0.0, 0.0], [3.237, -11.212, 0.0], [0.0, 0.0, 29.326]], "symbols": ["Mo", "S", "Se", "Mo", "S", "Se", "Mo", "S", "Se", "Mo", "S", "Se", "Mo", "S", "Se", "Mo", "S", "Se", "Mo", "S", "Se", "Mo", "S", "Se", "Mo", "S", "Se", "Mo", "S", "Se", "Mo", "S", "Se", "Mo", "S", "Se", "Nb", "Nb", "Nb", "Nb", "Nb", "Nb", "Nb", "Nb", "Nb", "Nb", "Nb", "N", "N", "N", "N", "N", "N", "N", "N", "N", "N", "N", "Nb", "Nb", "Nb", "Nb", "Nb", "Nb", "Nb", "Nb", "Nb", "Nb", "Nb", "N", "N", "N", "N", "N", "N", "N", "N", "N", "N", "N", "Nb", "Nb", "Nb", "Nb", "Nb", "Nb", "Nb", "Nb", "Nb", "Nb", "Nb", "N", "N", "N", "N", "N", "N", "N", "N", "N", "N", "N", "Nb", "Nb", "Nb", "Nb", "Nb", "Nb", "Nb", "Nb", "Nb", "Nb", "Nb", "N", "N", "N", "N", "N", "N", "N", "N", "N", "N", "N", "Nb", "Nb", "Nb", "Nb", "Nb", "Nb", "Nb", "Nb", "Nb", "Nb", "Nb", "N", "N", "N", "N", "N", "N", "N", "N", "N", "N", "N"], "positions_A": [[-10.352, -12.719, 20.617], [-10.334, -10.841, 22.113], [-10.315, -10.85, 18.877], [-11.971, -9.96, 20.589], [-12.03, -8.077, 22.08], [-12.032, -8.122, 18.86], [-13.645, -7.138, 20.538], [-13.643, -5.291, 22.093], [-13.69, -5.239, 18.859], [-7.132, -12.743, 20.614], [-7.122, -10.852, 22.098], [-7.086, -10.91, 18.857], [-8.728, -9.92, 20.57], [-8.758, -8.05, 22.079], [-8.774, -7.996, 18.846], [-10.406, -7.141, 20.571], [-10.427, -5.293, 22.116], [-10.444, -5.29, 18.877], [-12.03, -4.347, 20.58], [-11.993, -2.481, 22.124], [-11.98, -2.476, 18.896], [-3.894, -12.754, 20.65], [-3.894, -10.859, 22.122], [-3.872, -10.96, 18.896], [-5.505, -9.954, 20.561], [-5.538, -8.067, 22.058], [-5.558, -8.09, 18.835], [-7.157, -7.106, 20.55], [-7.162, -5.267, 22.109], [-7.191, -5.177, 18.883], [-8.803, -4.337, 20.613], [-8.775, -2.478, 22.157], [-8.762, -2.483, 18.938], [-5.54, -4.306, 20.606], [-5.492, -2.456, 22.154], [-5.502, -2.425, 18.93], [1.061, -7.218, 15.986], [0.214, -10.412, 15.963], [-0.055, 0.192, 15.987], [-0.973, -2.77, 15.939], [-1.526, -6.153, 15.968], [-2.696, -8.885, 15.976], [-3.869, -2.231, 15.921], [-4.494, -5.131, 15.98], [-5.657, -8.186, 16.025], [-6.986, -0.647, 15.952], [-7.436, -4.436, 15.956], [-3.638, -7.081, 16.069], [-4.6, -10.008, 16.094], [-1.684, -11.309, 16.009], [-5.716, -3.242, 16.008], [-6.55, -6.258, 16.056], [2.091, -9.138, 16.06], [-8.743, -1.847, 15.974], [0.28, -5.054, 16.012], [-0.741, -8.273, 16.064], [-1.969, -0.969, 16.098], [-2.64, -4.124, 16.064], [-6.62, -6.116, 13.811], [2.207, -9.174, 13.811], [-4.561, -10.193, 13.811], [-8.68, -2.039, 13.811], [0.147, -5.096, 13.811], [-0.736, -8.154, 13.811], [-1.913, -1.019, 13.811], [-2.795, -4.077, 13.811], [-3.678, -7.135, 13.811], [-4.855, 0.0, 13.811], [-5.738, -3.058, 13.811], [-1.765, -6.116, 13.908], [-2.648, -9.174, 13.908], [0.294, -10.193, 13.908], [-3.825, -2.039, 13.908], [-4.708, -5.096, 13.908], [-5.591, -8.154, 13.908], [-6.768, -1.019, 13.908], [-7.65, -4.077, 13.908], [1.177, -7.135, 13.908], [0.0, 0.0, 13.908], [-0.883, -3.058, 13.908], [-4.708, -5.096, 11.745], [-5.591, -8.154, 11.745], [-2.648, -9.174, 11.745], [-6.768, -1.019, 11.745], [-7.65, -4.077, 11.745], [1.177, -7.135, 11.745], [0.0, 0.0, 11.745], [-0.883, -3.058, 11.745], [-1.765, -6.116, 11.745], [0.294, -10.193, 11.745], [-3.825, -2.039, 11.745], [0.147, -5.096, 11.556], [-0.736, -8.154, 11.556], [2.207, -9.174, 11.556], [-1.913, -1.019, 11.556], [-2.795, -4.077, 11.556], [-3.678, -7.135, 11.556], [-1.618, -11.212, 11.556], [-5.738, -3.058, 11.556], [-6.62, -6.116, 11.556], [-4.561, -10.193, 11.556], [-8.68, -2.039, 11.556], [-2.795, -4.077, 9.321], [-3.678, -7.135, 9.321], [-0.736, -8.154, 9.321], [-1.618, -11.212, 9.321], [-5.738, -3.058, 9.321], [-6.62, -6.116, 9.321], [-4.561, -10.193, 9.321], [-8.68, -2.039, 9.321], [0.147, -5.096, 9.321], [2.207, -9.174, 9.321], [-1.913, -1.019, 9.321], [-7.65, -4.077, 9.503], [1.177, -7.135, 9.503], [-5.591, -8.154, 9.503], [0.0, 0.0, 9.503], [-0.883, -3.058, 9.503], [-1.765, -6.116, 9.503], [0.294, -10.193, 9.503], [-3.825, -2.039, 9.503], [-4.708, -5.096, 9.503], [-2.648, -9.174, 9.503], [-6.768, -1.019, 9.503], [-0.883, -3.058, 7.385], [-1.765, -6.116, 7.385], [1.177, -7.135, 7.385], [0.294, -10.193, 7.385], [-3.825, -2.039, 7.385], [-4.708, -5.096, 7.385], [-2.648, -9.174, 7.385], [-6.768, -1.019, 7.385], [-7.65, -4.077, 7.385], [-5.591, -8.154, 7.385], [0.0, 0.0, 7.385], [-5.738, -3.058, 7.046], [-6.62, -6.116, 7.046], [-3.678, -7.135, 7.046], [-4.561, -10.193, 7.046], [-8.68, -2.039, 7.046], [0.147, -5.096, 7.046], [2.207, -9.174, 7.046], [-1.913, -1.019, 7.046], [-2.795, -4.077, 7.046], [-0.736, -8.154, 7.046], [-4.855, 0.0, 7.046]]}}], "notes_on_the_results": {"notes": ["in the first cell, the contact's top atoms have rearranged, by up to 0.43 Å over the learned potential's relaxation and DFT's, while the slab's underside was held flat, so the barriers and the step in the vacuum level include any change that this makes in the contact", "in the second cell, the contact's top atoms have rearranged, by up to 0.43 Å over the learned potential's relaxation and DFT's, while the slab's underside was held flat, so the barriers and the step in the vacuum level include any change that this makes in the contact", "the sheet is polar, so its ionisation energy and affinity are those of the side that faces the contact; on the free sheet's far side the vacuum level differs from that side's by +0.74 eV, in r²SCAN", "some of the sheet's atoms lie about a bond's length from the contact's, so mixed states may lie in its gap"]}, "run_times": ["starting structure from the learned potential PET-MAD, 2 runs (124 to 146 atoms): 131 to 161 s each on 16 vCPUs (AMD EPYC).", "r²SCAN+rVV10 relaxation in our DFT code, 2 runs (124 to 146 atoms): 709 to 728 s each on 60 vCPUs (AMD EPYC).", "r²SCAN+rVV10 single point in our DFT code, 2 runs (124 to 146 atoms): 189 to 232 s each on 60 vCPUs (AMD EPYC).", "r²SCAN+rVV10 single points on the whole and its two parts in our DFT code, 2 runs (124 to 146 atoms): 161 to 182 s each on 60 vCPUs (AMD EPYC)."]}